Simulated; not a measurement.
{"formula": "CsNaThCl6", "space_group": "P-31c", "property": "Bader charges", "method": {"name": "r²SCAN+rVV10, with Bader's analysis of the density", "program": "our DFT code", "known_error": "In our tests on over 100 crystals, our DFT code's and VASP's mean charges of an element differed by 0.01 e in the median, and by about 0.3 e at most, in perchlorates, where our DFT code's match a calculation with all the electrons."}, "notes": ["A Bader charge is not an oxidation state: in a salt it's usually smaller, and in an alloy it also counts how the atoms share the space.", "Our own script averages the atoms' charges, and gives any maximum of the density on a bond between two like atoms of a non-metal or metalloid to those atoms.", "The values leave out spin–orbit coupling.", "The remaining notes are on the crystal's structure and ground state.", "The gap of a halide in r²SCAN+rVV10 is typically 25 to 35% too narrow, by our tests."], "structure": {"cell": {"a": 7.15, "c": 14.808}, "sites": [["Cs", "2b", 0, 0, 0], ["Na", "2c", "1/3", "2/3", 0.25], ["Th", "2d", "2/3", "1/3", 0.25], ["Cl", "12i", 0.0088, 0.3795, 0.645]], "relaxed_in": "r²SCAN+rVV10", "starting_structure": "a calculated one from the Alexandria database"}, "values": {"mean_charges_e": {"Cs": 0.9, "Na": 0.88, "Th": 2.63, "Cl": -0.74}, "mean_basin_volumes_Å3": {"Cs": 39.6, "Na": 9.1, "Th": 20.2, "Cl": 37.0}}, "ground_state": {"method": "r²SCAN+rVV10", "program": "our DFT code", "energy_above_hull_meV_per_atom": 58, "magnetic_order": "none"}, "notes_on_the_results": {"notes": ["The basins leave out 11% of the cell, where the density is under 0.001 electrons per bohr³."]}, "run_times": {"this_property": ["Our DFT code, r²SCAN+rVV10 single point with Bader charges (18 atoms, 75 k-points): 11 s on 16 vCPUs (Intel Xeon)."]}}